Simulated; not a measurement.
{"formula": "KCrF3", "space_group": "P4/mmm", "property": "magnetic ordering temperature, exchange couplings and magnons", "method": {"name": "r²SCAN+U (U = 1 eV on Cr) fit to collinear orders' energies, with a classical Monte Carlo", "program": "The DFT code and UppASD 6.0.2", "known_error": "On oxides and fluorides with a U it was mostly too low, and came within a quarter of the measured ordering temperature for 7 of 9 in our first test but only 1 of 11 in a second, where it gave 0.1 to 2 times the measured one, and it was far too high for a ferromagnetic iodide."}, "notes": ["The couplings are from the energies of collinear orders, with the relaxed crystal held. 18 runs were made, in cells of up to 20 atoms. The k-meshes have 32 to 75 points.", "The magnons are from linear spin-wave theory without anisotropy.", "The Curie–Weiss temperature is much rougher than an ordering temperature, and can have the wrong sign where couplings compete.", "A coupling's neighbours are the number of such pairs that an atom of its first site has, on average.", "With the same couplings, quantum spins S would have mean-field and Curie–Weiss temperatures (S + 1)/S times as large as these classical ones.", "With a U the couplings and magnons may still be too strong. Classical spins order too low, which can hide that in the temperature.", "The remaining notes are on the crystal's structure and ground state.", "A measured crystal that otherwise matches it is reported with a distortion to a lower symmetry, which the calculated one lacks.", "In our tests on five chlorides and bromides, the gap in r²SCAN with a U was up to 1.5 eV too narrow. We have tested no fluoride, whose gap may be several eV too narrow.", "r²SCAN+U can choose the wrong magnetic order, or give one to a crystal that really has none."], "caution": "The crystal's structure or ground state is in some doubt; see the notes after the results.", "values": {"neel_temperature_K": 57, "mean_field_temperature_K": 91, "curie_weiss_temperature_K": -79, "model_keeps_the_order": true, "magnon_bandwidth_meV": 12, "fastest_magnon_speed_km_per_s": 6.9, "slowest_magnon_speed_km_per_s": 2.9, "mean_spins_with_what_they_induce_μB": {"Cr": 4.0}, "chief_couplings": [{"pair": "Cr–Cr", "distance_Å": 3.99, "neighbours": 4, "spins": "opposed", "J_meV": -1.45}, {"pair": "Cr–Cr", "distance_Å": 4.57, "neighbours": 2, "spins": "opposed", "J_meV": -7.96}, {"pair": "Cr–Cr", "distance_Å": 5.64, "neighbours": 4, "spins": "parallel", "J_meV": -0.19}, {"pair": "Cr–Cr", "distance_Å": 6.06, "neighbours": 8, "spins": "parallel", "J_meV": 0.24}, {"pair": "Cr–Cr", "distance_Å": 7.26, "neighbours": 8, "spins": "opposed", "J_meV": -0.03}, {"pair": "Cr–Cr", "distance_Å": 7.98, "neighbours": 4, "spins": "parallel", "J_meV": 0.09}]}, "measured": ["Measured on KCrF3 (I4/mcm): Curie-Weiss temperature 0 K (fitted 85-350 K).", "Measured on KCrF3 (I4/mcm): Curie-Weiss temperature 2.7 K (magnetic susceptibility).", "Measured on KCrF3 (tetragonally distorted perovskite, I4/mcm): Curie-Weiss temperature 5 K.", "Measured on KCrF3 (C2/m): Néel temperature 79.5 K (where incommensurate order sets in, from the heat capacity, on a polycrystal)."], "structure": {"cell": {"a": 3.988, "c": 4.566}, "sites": [["K", "1a", 0, 0, 0], ["Cr", "1d", 0.5, 0.5, 0.5], ["F", "1c", 0.5, 0.5, 0], ["F", "2e", 0, 0.5, 0.5]], "relaxed_in": "r²SCAN+U (U = 1 eV on Cr)", "starting_structure": "a calculated one from the Materials Project"}, "ground_state": {"method": "r²SCAN+U", "program": "dft", "energy_above_hull_meV_per_atom": 76, "magnetic_order": "antiferromagnetic"}, "notes_on_the_results": {"notes": ["They are fitted to E = −Σ J e·e over pairs of unit vectors, so a positive J favours parallel spins. There are 6 couplings, out to 8.0 Å, which take in those of longer bonds. The fit misses the energies by 0.03 meV per spin, where those energies span 22 meV per spin.", "All of one atom's couplings add up to: Cr +23.5 meV. In such a sum each counts as positive where it favours this order. In the model, parallel spins lie 22 meV per spin above this order, with the structure held.", "In the model this order is stable against every small turn, so no spiral, canting or other order lies lower.", "The remaining notes are on the crystal's structure and ground state.", "Another structure of this formula, a measured one (COD 4124106) in space group C2/m, lies 33 meV per atom below the crystal.", "The lowest calculated mixture of competing phases rests on the fitted energy of Cr, with which that metal's compounds are usually off by 0.1 eV for each of its atoms, and seldom by over 0.3. Alloys and other metal-rich compounds of Cr are left out in r²SCAN+U, and one of them might lower the mixture.", "In rougher runs, whose k-points may differ, another magnetic order lies only 1.5 meV per Cr above the one that is given, and has a gap in r²SCAN+U that is about 0.4 eV narrower."]}, "run_times": {"this_property": ["r²SCAN+U single point, 18 runs (spin-polarised): from 9 s (10 atoms, 75 k-points) to 23 s (20 atoms, 32 k-points) on 4 vCPUs (AMD EPYC), summing to 4.6 min.", "UppASD, classical Heisenberg Monte Carlo temperature scan with the model's ground state and spin waves (2 spins and 30 couplings per cell, supercells of some thousands of spins): 38 s on 16 vCPUs (AMD EPYC).", "Together these used 29 vCPU-minutes."]}}